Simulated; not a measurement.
{"formula": "ScAu2Al2", "space_group": "I4/mmm", "property": "orbital make-up of the electronic states", "method": {"name": "r²SCAN, with Löwdin's projections of the states", "program": "our DFT code", "known_error": "In our tests on 61 crystals, our DFT code and VASP agreed within 0.05 eV on a centre and 1 point on a share nine times in ten, but another choice of orbitals often changes a share by 10 to 60% of itself, and typically moves a centre by 0.1 eV, or by 0.3 for an early metal's d and 0.7 for a metal's p."}, "notes": ["Our DFT code projects the states on free atoms' orbitals, made orthogonal by Löwdin's method, and our own script averages over energy, so counts and shares are approximate.", "A shell's centre is the mean energy of the middle 80% of its filled states, over all its element's atoms, and its marks are the means around their 10% and 90% points. Its count includes its share of the bonds, so a formally empty shell has one too.", "Energies are from the Fermi level, and states are counted down to −12 eV, or −17 for Sc 3d and Al 3p. A shell may have gaps between its marks, so its centre is a mean and needn't be a level. Weight in a distant band can pull a mark far out, and the centre too.", "Densities of states are of both spins, and are converged to about 5%, except beside narrow peaks and in dips. Those at the Fermi level are averaged over about 0.1 eV, so beside a steep edge they take in its tail.", "The rest of the states lies in shells that aren't named, such as most elements' outer s, or in no orbital, as between the atoms. Most metals' empty p shells aren't projected on, so their neighbours' counts and shares take in part of that weight.", "The d shell of Sc is wide enough to take in part of the neighbours' states, so its weight in the filled states and at the Fermi level can be too high.", "These states are calculated without spin–orbit coupling, which would split Au 5d."], "structure": {"cell": {"a": 3.924, "c": 11.981}, "sites": [["Sc", "2a", 0, 0, 0], ["Au", "4e", 0, 0, 0.3883], ["Al", "4d", 0, 0.5, 0.25]], "relaxed_in": "r²SCAN", "starting_structure": "a calculated one from the Alexandria database"}, "values": {"filled_shells": {"Sc 3d": {"electrons_per_atom": 1.7, "centre_eV": -1.84, "lower_mark_eV": -6.0, "upper_mark_eV": -0.2}, "Au 5d": {"electrons_per_atom": 9.6, "centre_eV": -5.65, "lower_mark_eV": -6.8, "upper_mark_eV": -4.3}, "Al 3p": {"electrons_per_atom": 2.4, "centre_eV": -3.95, "lower_mark_eV": -8.2, "upper_mark_eV": -0.5}}, "states_at_the_fermi_level_per_eV_per_atom": 0.56, "mean_states_per_eV_per_atom_in_ranges_from_the_fermi_level": {"−1.5 to 0 eV": 0.48, "−0.3 to 0 eV": 0.59, "0 to 0.3 eV": 0.5, "0 to 1.5 eV": 0.48}, "shares_at_the_fermi_level_percent": {"Al 3p": 37, "Sc 3d": 36, "Au 5d": 8, "the rest": 19}, "states_at_the_fermi_level_per_eV_per_atom_of_its_element": {"Sc 3d": 1.02, "Au 5d": 0.11, "Al 3p": 0.52}}, "ground_state": {"method": "r²SCAN", "program": "our DFT code", "energy_above_hull_meV_per_atom": 80, "magnetic_order": "none"}, "notes_on_the_results": {"notes": ["Within 1.5 eV of the Fermi level the density of states, per eV and atom and averaged over about 0.1 eV, is highest (0.89) at the upper end of that range. Within 1.5 eV of the Fermi level it is lowest (0.27) at +0.80 eV."]}, "run_times": {"this_property": ["Our DFT code, r²SCAN single point with density of states (5 atoms, 10×10×10 k-mesh, 18×18×18 k-mesh for the density of states): 8 s on 16 vCPUs (AMD EPYC)."]}}